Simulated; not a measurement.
{"formula": "Ba8SrAg2", "space_group": "C2/m", "property": "magnetic ground state among collinear orders", "method": {"name": "r²SCAN", "program": "dft", "known_error": "On metals with no moment on V to Ni or in an f shell in our tests, it told rightly whether a magnet has a net moment or is an antiferromagnet in 4 of 7, gave moments to 7 of 18 that have no magnetic order, and made weak magnets' moments several times too large. Its competing phases and elements may have used any of our builds. Put on one zero, their energies agreed within 0.13 meV per atom in nine of ten, but about one magnetic run in fifty ended in another state."}, "notes": ["The moments are spins alone, and a site's is that within a sphere whose radius is about 0.4 of its atom's shortest bond.", "A label such as Ba1 counts that element's sites, in the structure's order.", "The polarisation is averaged over about 0.1 eV.", "r²SCAN can give a metal moments that are too large, or that the real one lacks, and can choose the wrong order."], "caution": "Some of these results are doubtful; see the notes after them.", "values": {"magnetic_order": "ferromagnetic", "kind_of_order_is_decided_in_this_method": true, "net_moment_μB_per_formula_unit": 1.49, "magnetisation_T": 0.028, "site_moments_μB": {"Ba1": 0.12}, "spin_polarisation_at_fermi_level_percent": 7, "list_of_orders": [{"order": "parallel spins", "energy_meV_per_magnetic_atom": 0}, {"order": "parallel spins with another filling of the orbitals", "energy_meV_per_magnetic_atom": 5.8}, {"order": "no moments", "energy_meV_per_magnetic_atom": 165}]}, "structure": {"cell": {"a": 15.101, "b": 10.165, "c": 8.038, "beta": 89.92}, "sites": [["Ba", "4i", 0.1366, 0, 0.5788], ["Ba", "4i", 0.3927, 0, 0.2902], ["Ba", "8j", 0.1525, 0.2838, 0.1924], ["Sr", "2a", 0, 0, 0], ["Ag", "4i", 0.2133, 0, 0.0121]], "relaxed_in": "r²SCAN", "starting_structure": "a calculated one from the Alexandria database"}, "ground_state": {"method": "r²SCAN", "program": "dft", "energy_above_hull_meV_per_atom": 67}, "notes_on_the_results": {"notes": ["By their coarse meshes of k-points, the list's energies can be several meV off.", "This is the lowest state found from seven collinear starts. The list's distances and energies, per magnetic atom, are from rougher runs with fewer k-points, on the structure to which parallel spins first relaxed. With the two compared states relaxed and with the full k-points, the best other state lies 152 meV per magnetic atom higher. Most of the moment lies outside the spheres of the atoms that count as magnetic, so these energies aren't couplings between those atoms' spins. The list leaves out further states, from +6.6 up. The atoms that count as magnetic here are 1/4 of the Ba."]}}